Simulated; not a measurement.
{"formula": "Pd13In9", "space_group": "C2/m", "property": "relaxed structure and formation energy", "method": {"name": "r²SCAN", "program": "dft", "known_error": "On alloys and other crystals with few anions or none in our tests, it missed measured formation enthalpies by 0.05 eV per atom and volumes by 1.5% on average. Its competing phases and elements may have used any of our builds. Put on one zero, their energies agreed within 0.13 meV per atom in nine of ten, but about one magnetic run in fifty ended in another state."}, "notes": ["A learned potential took the relaxation's first steps, and DFT finished it. No distortion of lower symmetry was looked for, except any that an order of spins or orbitals brings, so the crystal may be unstable against one.", "The hull is built from a list of measured and predicted phases of these elements, in the same method. Most of those were relaxed by a learned potential and then loosely by DFT, which in a few left the potential's cell as it was.", "In our tests the cohesive energies of 22 transition metals missed by 0.4 eV per atom on average, and a compound carries its elements' errors in proportion.", "The states at the Fermi level are averaged over about 0.1 eV.", "A label such as Pd1 counts that element's sites, in the structure's order.", "The formation energy is relative to fcc Pd (ferromagnetic in r²SCAN, unlike the real metal; the moments lower that metal by about 10 meV per Pd atom) and tetragonal In."], "caution": "Some of these results are doubtful; see the notes after them.", "structure": {"cell": {"a": 11.212, "b": 8.848, "c": 9.533, "beta": 125.88}, "sites": [["Pd", "2a", 0, 0, 0], ["Pd", "4f", 0.25, 0.25, 0.5], ["Pd", "4h", 0, 0.2555, 0.5], ["Pd", "4i", 0.2574, 0, 0.01], ["Pd", "4i", 0.4528, 0, 0.6805], ["Pd", "8j", 0.1957, 0.262, 0.159], ["In", "2b", 0, 0.5, 0], ["In", "4i", 0.1747, 0, 0.614], ["In", "4i", 0.2953, 0, 0.3328], ["In", "8j", 0.0388, 0.2103, 0.809]], "relaxed_in": "r²SCAN", "before_relaxation": {"source": "a guess, made by putting other elements into another crystal's structure, and relaxing or resizing it with learned potentials", "space_group": "C2/m", "cell": {"a": 11.231, "b": 8.829, "c": 9.528, "beta": 125.65}, "sites": [["Pd", "2a", 0, 0, 0], ["Pd", "4f", 0.25, 0.25, 0.5], ["Pd", "4h", 0, 0.258, 0.5], ["Pd", "4i", 0.2604, 0, 0.0136], ["Pd", "4i", 0.4521, 0, 0.6799], ["Pd", "8j", 0.1945, 0.2631, 0.1598], ["In", "2b", 0, 0.5, 0], ["In", "4i", 0.1741, 0, 0.6125], ["In", "4i", 0.2931, 0, 0.3318], ["In", "8j", 0.0413, 0.2106, 0.8108]]}}, "values": {"formation_energy_eV_per_atom": -0.588, "energy_above_hull_meV_per_atom": 0, "cohesive_energy_eV_per_atom": 3.99, "band_gap_eV": 0.0, "states_at_fermi_level_per_eV_per_atom": 0.36, "unenhanced_sommerfeld_coefficient_mJ_per_K2_per_mol_of_atoms": 0.84, "density_g_per_cm3": 10.47, "volume_Å3_per_atom": 17.42, "magnetic_order": "none", "dimensions_of_bonding": 3, "is_polar": false, "nearest_neighbours_Å": {"Pd–In": 2.68}, "neighbours": {"Pd1 and Pd2": "6 In at 2.80 to 2.95 Å and 6 Pd at 2.80 to 2.94 Å", "Pd3": "6 In (2 at 2.74, 2 at 2.76 and 2 at 2.86 Å) and 6 Pd (2 at 2.80, 2 at 3.00 and 2 at 3.04 Å)", "Pd4": "7 In at 2.76 to 3.32 Å and 6 Pd (2 at 2.83, 2 at 2.88 and 2 at 3.00 Å)", "Pd5 and Pd6": "6 In at 2.68 to 2.90 Å and 5 Pd at 2.83 to 3.04 Å", "In1": "8 Pd (6 at 2.77 and 2 at 2.78 Å)", "In2": "8 Pd (7 at 2.75 to 2.80 and 1 at 3.32 Å) and 2 In at 3.18 and 3.33 Å", "In3": "10 Pd at 2.68 to 2.95 Å", "In4": "9 Pd at 2.74 to 3.19 Å"}, "lowest_mixture_of_other_formulas": [{"formula": "Pd5In3", "space_group": "Pbam", "share_of_atoms": 0.727, "formation_energy_eV_per_atom": -0.579, "structure_is_from": "the Materials Project"}, {"formula": "PdIn", "space_group": "P2_13", "share_of_atoms": 0.273, "formation_energy_eV_per_atom": -0.573, "structure_is_by_analogy": true}], "energy_above_that_mixture_meV_per_atom": -10}, "notes_on_the_results": {"notes": ["Another structure of this formula, one built by analogy with a form of Pd₁₃Tl₉, in space group P-3m1, lies 1 meV per atom below the crystal, which counts as a tie, and has nearly the same volume.", "The relaxed crystal is itself among the listed phases, one built by analogy with a form of Pt₁₃In₉.", "No lower state came from starting with parallel spins."]}, "run_times": {"relaxation_and_ground_state": ["The learned potential PET-MAD, first guess at the structure, which DFT may not use (22 atoms): 13 s on 4 vCPUs (AMD EPYC).", "r²SCAN single point, 5 runs (22 atoms): from 13 s (36 k-points, spin-polarised) to 37 s (245 k-points) on 16 vCPUs (Intel Xeon), summing to 2.0 min.", "r²SCAN relaxation, 2 runs (22 atoms, 4 steps): 26 s (120 k-points) and 50 s (245 k-points) on 16 vCPUs (Intel Xeon).", "r²SCAN single point with band energies (22 atoms, 128 k-points, bands at 194 k-points): 73 s on 16 vCPUs (Intel Xeon).", "Together these used 72 vCPU-minutes."]}}